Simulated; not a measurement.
{"property": "formation energy and charge levels of a defect in a 2D semiconductor or insulator", "host": "monolayer h-BN (honeycomb)", "formula": "BN", "defect": "Pb on a site of B beside O on a site of N", "symbol": "Pb_B–O_N", "series": ["Atoms on a site of B, beside O on a site of N, in monolayer h-BN, with what is put in changing", "Monolayers with Pb on the site of a cation beside O on the site of an anion, with the host changing"], "method": "Plane-wave PAW DFT in our DFT code, on a free-standing monolayer that repeats only in its plane, with no symmetry and no vibrations. r²SCAN+rVV10 made 75 rough relaxations in a cell of 50 sites at one k-point, from different sites, remade bonds, random moves and net spins, and from the lowest neutral shapes among 120 relaxations in a learned potential. The search had no starts from the learned potential PET-MAD. In 3,051 other cases its starts gave a neutral form over 0.1 eV (4% of a typical gap) below the other first starts' in 1.0%, and such a form of another defect in 2.4%. That test covered only neutral states. r²SCAN+rVV10 relaxed the lowest few at each charge in the main cell of 162 sites at Γ, and HSE06, which has no dispersion here, relaxed the lowest few of those, and each charge's shape at the next. r²SCAN+rVV10 also tried HSE06's lowest. rev-vdW-DF2 relaxed only r²SCAN+rVV10's lowest, or failing that HSE06's. Each of these three functionals has its own lattice, which is held. Forces were brought under 0.025 eV/Å. The charges from −2 to +2 were tried. The screened hybrid is a single point on HSE06's structure. It is r²SCAN with a share of exact exchange that follows the sheet's calculated screening, from 18% at short range to 100% at long range. Spin–orbit coupling is only in the values that name it, which are single points with any moment along the normal. Each listed charge's lowest state in the main cell was tested by our DFT code's search for lower electronic states. A charged cell is corrected to a lone defect by our own form of the dielectric-slab correction (after Komsa and others, Phys. Rev. X 4, 031044), with r²SCAN+rVV10's static polarisabilities and the far atoms' potentials.", "lab_check_and_known_error": "This kind missed its lab check for levels, sites and ionisation energies, and passed it for the type of doping. The levels were measured by tunnelling in Mo and W dichalcogenides on substrates, while these sheets are free, and are themselves uncertain by 0.1 to 0.35 eV. With spin–orbit shifts added, HSE06's one-electron levels missed 21 measured depths by 0.30 eV on average (14% of the gap, against a mark of 10%), mostly by being shallower, and ordered 87% of clearly different pairs rightly. Its charge transition levels missed 12 by 0.29 eV (15%), the screened hybrid's by 0.27 (14%), and both ordered only 55% rightly. HSE06 had the measured type of doping in 24 of 26 cases, and the site, shape or spin in 10 of 14, some of them measured on thicker crystals, and two hosts' ionisation energies missed by 3% on average. Before doubtful measurements were set aside those were 25 of 29, 10 of 15 and, for three hosts, 6%. No formation energy was checked against a measurement. In r²SCAN+rVV10, and mostly in Mo and W dichalcogenides, a cell about twice as large moved formation energies and levels by 0.02 eV on average (under 1% of the mean energy or gap), though a shallow carrier's can move by 0.2. In that functional VASP repeated 49 formation energies to 0.02 eV on average (0.7% of their mean size), and 99 levels to under 0.01 eV (0.3% of the gap). In 59 cases from across this kind, a search with three times the starts found an HSE06 state that was over 0.1 eV lower (4% of a typical gap) at 10 of 195 charges, by up to 0.85 eV, though at none in a Mo or W dichalcogenide.", "definitions": "A defect counts as named while its guests stay near their sites and no other atom leaves its own by most of a bond. Other defects of the same atoms, such as swaps, weren't searched in full. Charge transition levels are thermodynamic, between the lowest shapes and spins found at each charge, and include the weakly screened energy of charging a sheet in vacuum. Of the band gaps, only the screened hybrid's and G₀W₀'s have that energy too, so a level just beyond another method's edge (a negative depth) can be inside a free sheet's gap. The screened hybrid's depths can be a few tenths of an eV too large, as its gap is mostly wider than G₀W₀'s and lacks spin–orbit coupling. A substrate or a dielectric would narrow the gap, and make donors and acceptors shallower. A carrier spreads over the cell if its mean weight on the outer half of the atoms is over 60% of that on all. A charge that is only such a carrier isn't counted, and a method that doesn't hold a charge has no value for its levels. A defect that is positive at mid-gap acts as a donor, and one that is negative as an acceptor, while a neutral one may still be a deep trap. There two charges are given where a level lies within 0.1 eV, and a neutral defect's spread carrier counts as given up. The screening length is 2π times the in-plane polarisability. One-electron levels are Kohn–Sham eigenvalues above that method's valence band, aligned by the far atoms with no charge correction. They're among the ten bands on either side of the last filled one, less those that spread over the cell. Without spin or spin–orbit coupling each holds two electrons. HSE06's solid reservoirs have r²SCAN+rVV10's cells, which are scaled to its own minimum unless they hold layers, chains or molecules. In a limit that is rich in one of the host's elements, the monolayer sets the other's, and no further compound is considered. A method in which the monolayer is unstable against its elements has no such limits. Heights count from the bent sheet, and nearest atoms are in Å from the defect's middle, with z along the normal. Moments are Hirshfeld's. A small v is a vacancy.", "notes": ["The bottom of this sheet's conduction band is a weakly bound state near the vacuum level, so depths from it are less sure.", "Pb_B–O_N(+1) bends or strains the whole cell, so its energy depends on the cell's size.", "Pb_B–O_N(-1) bends or strains the whole cell, so its energy depends on the cell's size.", "At the charge +2, HSE06 didn't hold a further hole at the defect.", "At the charge -2, HSE06 didn't hold a further electron at the defect."], "host_values": {"lattice_constants_Å": {"HSE06": [2.495], "r²SCAN+rVV10": [2.499], "rev-vdW-DF2": [2.509]}, "bonds_in_HSE06_Å": {"B–N": [1.44]}, "band_gap_eV": {"HSE06": 5.67, "screened hybrid": 7.72, "r²SCAN+rVV10": 5.21, "rev-vdW-DF2": 4.36, "r²SCAN+rVV10 with spin–orbit coupling": 5.21, "G₀W₀ from r²SCAN, on HSE06's structure": 7.34}, "valence_band_from_the_vacuum_eV": {"HSE06": -6.57, "screened hybrid": -7.85, "r²SCAN+rVV10": -6.04, "rev-vdW-DF2": -5.97, "r²SCAN+rVV10 with spin–orbit coupling": -6.04}, "static_screening_length_in_r²SCAN+rVV10_Å": 8.6, "formation_energy_eV_per_formula_unit": {"HSE06": -2.67, "r²SCAN+rVV10": -2.69, "rev-vdW-DF2": -2.55}}, "formation_energy_when_neutral_eV": {"caution": "Some of these results are doubtful; see the notes after them.", "from fcc Pb, O₂ gas, α-B and N₂ gas": {"HSE06": 2.77, "r²SCAN+rVV10": 2.59, "rev-vdW-DF2": 2.53}, "on the two limits": "They are lower bounds, since a guest's own compounds with the host's elements may form first, which can raise them by several eV.", "B-rich, with Pb from fcc Pb and O from O₂ gas": {"HSE06": 0.1, "r²SCAN+rVV10": -0.1, "rev-vdW-DF2": -0.02}, "N-rich, with Pb from fcc Pb and O from O₂ gas": {"HSE06": 0.1, "r²SCAN+rVV10": -0.1, "rev-vdW-DF2": -0.02}, "notes_on_the_results": {"caution": ["The defect bends or strains the whole cell, so its energies depend on the cell's size, and a substrate would change them."]}}, "energy_to_part_it_into_its_two_neutral_defects_eV": {"HSE06": 5.99, "r²SCAN+rVV10": 5.64, "rev-vdW-DF2": 5.47}, "charge_with_the_Fermi_level_at_mid_gap": {"HSE06": "0", "screened hybrid": "0", "r²SCAN+rVV10": "0", "rev-vdW-DF2": "0"}, "charges_stable_within_the_gap": {"HSE06": [0, -1], "screened hybrid": [1, 0, -1]}, "charge_transition_levels": [{"transition": "(+1/0)", "from_the_vacuum_eV": {"HSE06": -6.77, "screened hybrid": -6.89, "r²SCAN+rVV10": -6.45, "rev-vdW-DF2": -6.41, "r²SCAN+rVV10 with spin–orbit coupling": -6.47}, "above_the_valence_band_eV": {"HSE06": -0.2, "screened hybrid": 0.96, "r²SCAN+rVV10": -0.41, "rev-vdW-DF2": -0.44, "r²SCAN+rVV10 with spin–orbit coupling": -0.43}, "below_the_conduction_band_eV": {"HSE06": 5.87, "screened hybrid": 6.76, "r²SCAN+rVV10": 5.62, "rev-vdW-DF2": 4.8, "r²SCAN+rVV10 with spin–orbit coupling": 5.64}}, {"transition": "(0/-1)", "from_the_vacuum_eV": {"HSE06": -1.61, "screened hybrid": -1.7, "r²SCAN+rVV10": -1.67, "rev-vdW-DF2": -1.88, "r²SCAN+rVV10 with spin–orbit coupling": -1.75}, "above_the_valence_band_eV": {"HSE06": 4.96, "screened hybrid": 6.15, "r²SCAN+rVV10": 4.37, "rev-vdW-DF2": 4.09, "r²SCAN+rVV10 with spin–orbit coupling": 4.29}, "below_the_conduction_band_eV": {"HSE06": 0.71, "screened hybrid": 1.57, "r²SCAN+rVV10": 0.84, "rev-vdW-DF2": 0.27, "r²SCAN+rVV10 with spin–orbit coupling": 0.92}}], "agreement_of_the_methods": "HSE06, r²SCAN+rVV10 and rev-vdW-DF2 agree on the sign of the formation energy from the elements, and span 0.24 eV, or 9% of the largest. HSE06, screened hybrid, r²SCAN+rVV10 and rev-vdW-DF2 agree on its charge at mid-gap. From the vacuum, the 4 functionals' (+1/0) levels span 0.48 eV, or 8% of HSE06's gap. From the vacuum, the 4 functionals' (0/-1) levels span 0.27 eV, or 5% of HSE06's gap.", "states": [{"charge": 1, "method": "HSE06", "net_spin_μB": 1, "structure": "One Pb lies 1.85 Å along the normal and 0.05 Å sideways from a site of B, with 2 N at 2.19 and 2.25 Å and 1 O at 2.39 Å. One O lies 0.28 Å along the normal and 0.18 Å sideways from a site of N, with 2 B at 1.41 Å and 1 Pb at 2.39 Å. The two sites are 1.44 Å apart. The sheet bends by 0.7 Å across the cell. The Pb and the O are 2.40 Å apart.", "largest_moments_μB": ["N 0.48", "N 0.23"], "Bader_charges_e": ["Pb +1.28", "O -1.61"], "one_electron_levels_in_the_gap_eV": {"HSE06": ["3.53: up, empty, 66% on Pb, 13% on N, 12% on B, 9% on O", "4.15: up, empty, 58% on Pb, 22% on N, 18% on B", "5.54 (×2): up, empty, 52% on B, 28% on N, 18% on Pb", "0.71: down, empty, 82% on N, 16% on B", "3.53: down, empty, 66% on Pb, 13% on N, 12% on B, 9% on O", "4.20: down, empty, 57% on Pb, 24% on N, 17% on B", "5.56 (×2): down, empty, 55% on B, 30% on N, 12% on Pb"], "r²SCAN+rVV10 with spin–orbit coupling": ["0.10: empty", "3.04 (×2): empty", "4.15 (×2): empty", "5.01 (×2): empty", "5.11 (×2): empty"]}, "charge_correction_eV": 0.95, "nearest_atoms": ["Pb 0.03 -0.56 2.46", "O -0.02 1.09 0.72", "B -1.26 1.70 0.46", "B 1.24 1.70 0.49", "N 1.33 -1.35 0.89", "N -1.38 -1.36 0.89", "N 1.24 3.10 0.26", "N -1.26 3.10 0.24", "N -2.47 0.91 0.46", "N 2.45 0.91 0.52", "B 2.49 -0.55 0.56", "B -2.52 -0.53 0.51", "B 1.26 -2.74 0.55", "B -1.27 -2.76 0.54", "B -0.01 3.82 0.19", "N -0.01 -3.45 0.50"]}, {"charge": 0, "method": "HSE06", "net_spin_μB": 0, "structure": "One Pb lies 1.74 Å along the normal and 0.05 Å sideways from a site of B, with 2 N at 2.16 Å and 1 O at 2.40 Å. One O lies 0.16 Å along the normal and 0.16 Å sideways from a site of N, with 2 B at 1.40 Å and 1 Pb at 2.40 Å. The two sites are 1.44 Å apart. The sheet bends by 0.8 Å across the cell. The Pb and the O are 2.39 Å apart.", "Bader_charges_e": ["Pb +1.19", "O -1.61"], "one_electron_levels_in_the_gap_eV": {"HSE06": ["0.12: filled, 86% on N, 11% on B", "0.33: filled, 83% on N, 15% on B", "4.64: empty, 62% on Pb, 15% on B, 15% on N, 8% on O", "5.51: empty, 41% on Pb, 29% on B, 28% on N"], "r²SCAN+rVV10 with spin–orbit coupling": ["0.12 (×2): filled", "0.38 (×2): filled", "3.83 (×2): empty", "4.92 (×2): empty"]}, "nearest_atoms": ["Pb 0.00 -0.50 2.47", "O 0.00 1.05 0.65", "B -1.26 1.65 0.47", "B 1.26 1.65 0.47", "N 1.43 -1.36 1.10", "N -1.43 -1.36 1.10", "N -1.25 3.07 0.24", "N 1.25 3.07 0.24", "N 2.47 0.89 0.54", "N -2.47 0.89 0.54", "B 2.53 -0.59 0.66", "B -2.53 -0.59 0.66", "B 1.29 -2.73 0.75", "B -1.29 -2.73 0.75", "B 0.00 3.79 0.18", "N 0.00 -3.44 0.75"]}, {"charge": -1, "method": "HSE06", "net_spin_μB": 1, "structure": "One Pb lies 2.00 Å along the normal from a site of B, with 2 N at 2.26 Å. One O lies 0.26 Å along the normal and 0.10 Å sideways from a site of N, with 2 B at 1.37 Å. The two sites are 1.44 Å apart. The sheet bends by 0.7 Å across the cell. The Pb and the O are 3.01 Å apart.", "largest_moments_μB": ["Pb 0.78"], "Bader_charges_e": ["Pb +0.53", "O -1.65"], "one_electron_levels_in_the_gap_eV": {"HSE06": ["0.17 (×2): up, filled, 85% on N, 12% on B", "0.47: up, filled, 52% on N, 36% on Pb, 10% on B", "0.93: up, filled, 80% on N, 14% on B", "1.47: up, filled, 80% on N, 17% on B", "4.15: up, filled, 72% on Pb, 12% on N, 11% on B", "0.18 (×2): down, filled, 86% on N, 12% on B", "0.64: down, filled, 51% on N, 38% on Pb, 9% on B", "0.97: down, filled, 78% on N, 14% on B, 5% on Pb", "1.47: down, filled, 81% on N, 17% on B"], "r²SCAN+rVV10 with spin–orbit coupling": ["0.18 (×3): filled", "0.19: filled", "0.47: filled", "0.59: filled", "0.98 (×2): filled", "1.54 (×2): filled", "3.72: filled", "5.04: empty"]}, "charge_correction_eV": 0.95, "nearest_atoms": ["Pb 0.01 -0.52 2.60", "O 0.00 1.03 0.02", "B -1.23 1.65 0.15", "B 1.22 1.65 0.14", "N 1.42 -1.28 1.01", "N -1.42 -1.28 1.02", "N -1.25 3.10 0.08", "N 1.24 3.10 0.08", "N 2.46 0.92 0.27", "N -2.46 0.92 0.29", "B 2.49 -0.54 0.50", "B -2.50 -0.54 0.52", "B 1.28 -2.65 0.72", "B -1.29 -2.65 0.73", "B 0.00 3.82 0.05", "N 0.00 -3.38 0.72"]}], "run_times": ["r²SCAN+rVV10 single point in our DFT code (50 atoms): 9 s on 4 vCPUs (AMD EPYC).", "r²SCAN+rVV10 rough relaxations of the search, up to eight in turn, in our DFT code, 17 runs (50 atoms): 20 to 2,154 s each on 4 vCPUs (AMD EPYC 9755).", "relaxations with a learned potential, and not DFT (50 atoms): 13 s on one shared H100.", "r²SCAN+rVV10 single point in our DFT code, 5 runs (162 atoms): 28 to 156 s each on 16 vCPUs (AMD EPYC, AMD EPYC 9755, Intel Xeon 6975P-C).", "r²SCAN+rVV10 relaxation in our DFT code, 5 runs (162 atoms): 286 to 2,784 s each on 16 vCPUs (AMD EPYC 9755, Intel Xeon 6975P-C).", "HSE06 single point in our DFT code (162 atoms): 16 s on one H200.", "HSE06 relaxation in our DFT code, 8 runs (162 atoms): 17 to 100 s each on one H100.", "HSE06 search for a lower electronic state in our DFT code, 3 runs (162 atoms): 29 to 38 s each on one H100.", "r²SCAN+rVV10 search for a lower electronic state in our DFT code, 3 runs (162 atoms): 293 to 361 s each on 16 vCPUs (AMD EPYC 9755, Intel Xeon Platinum 8259CL).", "screened hybrid single point in our DFT code (162 atoms): 33 s on one H200.", "screened hybrid single point with a search for a lower electronic state in our DFT code, 3 runs (162 atoms): 44 to 99 s each on one H100.", "rev-vdW-DF2 single point in our DFT code (162 atoms): 27 s on 16 vCPUs (AMD EPYC).", "rev-vdW-DF2 relaxation with a search for a lower electronic state in our DFT code, 3 runs (162 atoms): 169 to 854 s each on 16 vCPUs (AMD EPYC 9755).", "r²SCAN+rVV10 spin–orbit single point in our DFT code (162 atoms): 14 s on one H200.", "r²SCAN+rVV10 spin–orbit single point with a search for a lower electronic state in our DFT code, 3 runs (162 atoms): 12 to 30 s each on one H100."]}